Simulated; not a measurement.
{"molecule": "Rh(acac)(C4H6)", "what": "How (acetylacetonato)(butadiene)rhodium ionises, takes up an electron and breaks into ions, in the gas", "formula": "C9H13O2Rh", "ligands": {"acac": "acetylacetonato", "C4H6": "butadiene"}, "about": "Each species is calculated as one molecule in vacuum, in its lowest form found. Molecules are chosen to fill series, and some have never been made.", "series": ["The ions of M(acac)(C4H6), in the gas", "The ions of Rh(C4H6)X, in the gas", "The ions of Rh(acac)L (L neutral), in the gas", "Ions by the loss of acac from M(acac)(C4H6), in the gas", "Ions by the loss of X from Rh(C4H6)X, in the gas", "Ions by the loss of acac from Rh(acac)L (L neutral), in the gas", "Ions by the loss of C4H6 from M(acac)(C4H6), in the gas", "Ions by the loss of C4H6 from Rh(C4H6)X, in the gas", "Ions by the loss of L from Rh(acac)L (L neutral), in the gas"], "method": {"program": "PySCF 2.15.1, with density fitting. Our own code converges most of its orbitals, by direct minimisation, moves the atoms, and does some of its sums in a faster order.", "structures": "Relaxed in ωB97X-D3(BJ) and def2-TZVP (def2-SVP on C and H past 12 atoms), with core potentials beyond Kr, and with diffuse s and p functions for an anion. Differences of its forces gave the harmonic vibrations. Hirshfeld's charges and spins rest on spherical, spin-restricted Hartree–Fock atoms in their ground configurations, with fractional fillings.", "search": "A neutral's shapes, conformers and spins were searched with the learned potential OrbMol-v2, and then with DFT. Each ion was relaxed in its likely spins, first in def2-SVP, from the neutral's structure, from forms that the potential proposed and, with up to 8 atoms, from stretched and bent ones. It's the lowest form that any start reached, even if its bonds changed. Other isomers weren't searched for, and may lie lower.", "energies": "Differences of single points on those structures, with all electrons and scalar relativity (X2C), in x2c-TZVPPall with diffuse s, p and d functions (on H, x2c-TZVPall with a diffuse s). Each electronic state is the lowest found in ωB97X-D3(BJ), and the other methods start from it. Open shells are unrestricted, and so is a singlet where that was found to lower it. The main method is ωB97M-V, whose VV10 term is added after convergence, and B2GP-PLYP is a double hybrid. Each species has the spin that is lowest in ωB97M-V, unless all three other functionals put another lower. PBE0, and r²SCAN more so, tend to spread a hole or an extra electron too widely, which makes such ions too stable. An anion counts only if it holds its electron, in ωB97M-V and at its own structure, since the energy of one that doesn't depends on the basis.", "shared_terms": "Every method's value includes the same spin–orbit shift, from two-component X2C with Boettger's screening, in a split-valence basis, with 30% exact and 70% non-collinear Slater exchange, whose spin part is scaled where a transition metal's spin would otherwise change. In tests that scaling itself lowered a state by up to 0.14 eV (2% of an ionisation energy), and which states had it isn't recorded. The shift can also miss much of a degenerate level's lowering, which matters most in small radicals of heavy metals. Adiabatic values and thresholds are for 0 K, with the same unscaled zero-point energies. Vertical ones have none. An affinity is positive where the anion lies below the neutral.", "neutrals_whose_search_was_refined_in_PBE0-D3(BJ)_in_dft": ["Rh(acac)(C4H6)", "Rh(C4H6)", "acac", "Rh(acac)", "1,3-C4H6"]}, "checks_against_measurements": ["On 24 measured vertical ionisation energies of transition metals' compounds (d⁰ and d¹⁰ halides and oxides, metallocenes and two carbonyls), ωB97M-V is off by a mean of 0.22 eV (2.3%), which passes the limit of 5% that was set beforehand, as do its trends. It had no case like this one, so this counts as unchecked.", "On 23 measured adiabatic ionisation energies of transition metals' compounds (small oxides, carbonyls, Cp compounds and three monofluorides), ωB97M-V is off by a mean of 0.22 eV (2.9%), which passes the limit of 5% that was set beforehand, as do its trends. It had no case like this one, so this counts as unchecked.", "On 36 measured adiabatic electron affinities of transition metals' compounds (mostly oxides and carbonyls, with only two halides), ωB97M-V is off by a mean of 0.20 eV (9.8%), which passes the limit of 12% that was set beforehand, as do its trends. It had no case like this one, so this counts as unchecked.", "On 14 measured vertical detachment energies (two thirds of them of metal halides' closed-shell anions), ωB97M-V is off by a mean of 0.13 eV (2.7%), but that is too few to judge. It gave no value for 1 more. Its mean signed error is -2.0%, and its largest is 0.22 eV. Its differences between related molecules are 17% off, and 5 of the 5 that are clearly not zero have the right sign. The other methods' mean errors are PBE0-D3(BJ) 11.1% on 14, r²SCAN-D4 15.0% on 14, B2GP-PLYP-D3(BJ) 5.4% on 14, CCSD(T) 1.2% on 14.", "On 16 measured thresholds of dissociative ionisation (of halomethanes, three hydrides and three carbonyls), ωB97M-V is off by a mean of 0.25 eV (2.1%), which passes the limit of 3% that was set beforehand, as do its trends. It had no case like this one, so this counts as unchecked.", "Vertical affinities and the other thresholds have no check of their own."], "check_of_the_search": "120 of these molecules, of up to 25 atoms, were drawn at random and calculated again from other starts, with twice the search. Of 63 main-group ones, 59 kept their ionisation energies and adiabatic affinity within 0.05 eV (about 0.5% of an ionisation energy), and in 1 a value changed by over 0.2 eV or only one search found the ion. Of 57 with a transition metal, 54 kept their ionisation energies and adiabatic affinity within 0.05 eV (about 0.5% of an ionisation energy), and in none a value changed by over 0.2 eV or only one search found the ion.", "check_in_a_second_code": "Psi4 1.11 repeated ωB97M-V's single points for 56 small molecules drawn at random, from its own first guess and with no search for the electronic state. Of 99 adiabatic ionisation energies and affinities, 88 agree within 0.02 eV (about 0.2% of an ionisation energy, or 1% of an affinity), and 9 differ by over 0.1 eV. In 8 of those Psi4's total energies are the higher, as they would be if it stopped in a higher state. The median difference is 0.3 meV. ", "doubts": ["Some of these results are doubtful; see the notes after them."], "ionisation": {"vertical_ionisation_energy": {"eV": {"ωB97M-V": 7.45, "PBE0-D3(BJ)": 7.32, "r²SCAN-D4": 7.26, "B2GP-PLYP-D3(BJ)": 7.65}, "agreement": "They agree on its sign, and span 0.39 eV (5% of ωB97M-V's).", "of_which_eV": {"spin–orbit": -0.02}}, "adiabatic_ionisation_energy": {"eV": {"ωB97M-V": 7.17, "PBE0-D3(BJ)": 7.1, "r²SCAN-D4": 7.08, "B2GP-PLYP-D3(BJ)": 7.47}, "agreement": "They agree on its sign, and span 0.39 eV (5% of ωB97M-V's).", "of_which_eV": {"zero-point": 0.01, "spin–orbit": -0.03}}, "the_ion's_relaxation_from_the_neutral's_structure_in_ωB97M-V_eV": -0.28, "the_orbital_that_is_emptied_in_ωB97M-V": {"percent_on": {"Rh 4d": 84, "Rh 5s": 6, "O 2p": 4}, "rms_radius_Å": 1.2, "without_that_electron_it_is_a": "doublet"}}, "attachment": {"adiabatic_electron_affinity": {"eV": {"ωB97M-V": 0.29, "PBE0-D3(BJ)": 0.25, "r²SCAN-D4": 0.3, "B2GP-PLYP-D3(BJ)": 0.1}, "agreement": "They agree on its sign, and span 0.20 eV (69% of ωB97M-V's).", "of_which_eV": {"zero-point": 0.14, "spin–orbit": 0.0}}, "anion's_vertical_detachment_energy": {"eV": {"ωB97M-V": 1.07, "PBE0-D3(BJ)": 1.06, "r²SCAN-D4": 1.07, "B2GP-PLYP-D3(BJ)": 0.92}, "agreement": "They agree on its sign, and span 0.15 eV (14% of ωB97M-V's).", "of_which_eV": {"spin–orbit": -0.01}}, "the_extra_electron's_orbital_in_the_relaxed_anion_in_ωB97M-V": {"percent_on": {"Rh 4d": 49, "C 2p": 41}, "rms_radius_Å": 1.9, "without_that_electron_it_is_a": "singlet"}, "notes": ["At the neutral's structure, Rh(acac)(C4H6)⁻ isn't bound in these calculations, so no vertical affinity is given."]}, "breaking": {"a_threshold_is": "The least energy that an electron has to bring, for two parts at rest in their lowest forms. An ion can appear later than that, since no barrier or rate of breaking is calculated, and attachment happens only at the molecule's resonances, which aren't calculated either. A negative threshold means that the step gives out energy. To break a bond into neutrals or an ion pair, an electron usually has to excite the molecule first, which can take several eV more than the energy given. Only the breaks that are listed were calculated, and another, such as one within a ligand or the loss of H2 or HX, may need less.", "breaks": [{"parts": [{"species": "Rh(C4H6)", "name": "(butadiene)rhodium", "spins": {"Rh(C4H6)": "doublet", "Rh(C4H6)⁺": "singlet", "Rh(C4H6)⁻": "singlet"}, "in_ωB97M-V_eV": {"adiabatic ionisation energy": 6.22, "adiabatic electron affinity": 0.39}}, {"species": "acac", "name": "the neutral radical of the acetylacetonato ligand", "spins": {"acac": "doublet", "acac⁺": "singlet", "acac⁻": "singlet"}, "in_ωB97M-V_eV": {"adiabatic ionisation energy, to acac⁺ (rearranged)": 8.28, "adiabatic electron affinity": 2.71}, "notes": ["acac⁺ has 1 new O–C contact at a bonding distance (1.54 Å).", "In the search's def2-SVP, the lowest form with the neutral's bonds is a triplet 1.3 eV higher, which may not be a minimum."]}], "thresholds": [{"bond dissociation energy at 0 K": "Rh(acac)(C4H6) → Rh(C4H6) + acac", "eV": {"ωB97M-V": 4.23, "PBE0-D3(BJ)": 4.29, "r²SCAN-D4": 4.55, "B2GP-PLYP-D3(BJ)": 4.69}, "agreement": "They agree on its sign, and span 0.46 eV (11% of ωB97M-V's).", "of_which_eV": {"zero-point": -0.18, "spin–orbit": 0.0}}, {"dissociative ionisation": "e⁻ + Rh(acac)(C4H6) → Rh(C4H6)⁺ + acac + 2 e⁻", "eV": {"ωB97M-V": 10.45, "PBE0-D3(BJ)": 10.48, "r²SCAN-D4": 10.72, "B2GP-PLYP-D3(BJ)": 10.71}, "agreement": "They agree on its sign, and span 0.27 eV (3% of ωB97M-V's).", "of_which_eV": {"zero-point": -0.12, "spin–orbit": 0.0}, "dissociation_energy_of_Rh(acac)(C4H6)⁺_into_these_in_ωB97M-V_eV": 3.28}, {"dissociative ionisation": "e⁻ + Rh(acac)(C4H6) → Rh(C4H6) + acac⁺ (rearranged) + 2 e⁻", "eV": {"ωB97M-V": 12.51, "PBE0-D3(BJ)": 12.66, "r²SCAN-D4": 12.97, "B2GP-PLYP-D3(BJ)": 13.0}, "agreement": "They agree on its sign, and span 0.49 eV (4% of ωB97M-V's).", "of_which_eV": {"zero-point": -0.16, "spin–orbit": 0.0}, "dissociation_energy_of_Rh(acac)(C4H6)⁺_into_these_in_ωB97M-V_eV": 5.34}, {"dissociative attachment": "e⁻ + Rh(acac)(C4H6) → Rh(C4H6)⁻ + acac", "eV": {"ωB97M-V": 3.84, "PBE0-D3(BJ)": 3.88, "r²SCAN-D4": 4.03, "B2GP-PLYP-D3(BJ)": 3.88}, "agreement": "They agree on its sign, and span 0.19 eV (5% of ωB97M-V's).", "of_which_eV": {"zero-point": -0.27, "spin–orbit": -0.01}, "dissociation_energy_of_Rh(acac)(C4H6)⁻_into_these_in_ωB97M-V_eV": 4.13}, {"dissociative attachment": "e⁻ + Rh(acac)(C4H6) → Rh(C4H6) + acac⁻", "eV": {"ωB97M-V": 1.52, "PBE0-D3(BJ)": 1.6, "r²SCAN-D4": 1.85, "B2GP-PLYP-D3(BJ)": 1.88}, "agreement": "They agree on its sign, and span 0.36 eV (24% of ωB97M-V's).", "of_which_eV": {"zero-point": -0.17, "spin–orbit": 0.0}, "dissociation_energy_of_Rh(acac)(C4H6)⁻_into_these_in_ωB97M-V_eV": 1.81}, {"ion pair": "e⁻ + Rh(acac)(C4H6) → Rh(C4H6)⁺ + acac⁻ + e⁻", "eV": {"ωB97M-V": 7.74, "PBE0-D3(BJ)": 7.8, "r²SCAN-D4": 8.01, "B2GP-PLYP-D3(BJ)": 7.9}, "agreement": "They agree on its sign, and span 0.27 eV (3% of ωB97M-V's).", "of_which_eV": {"zero-point": -0.11, "spin–orbit": 0.0}}]}, {"parts": [{"species": "Rh(acac)", "name": "(acetylacetonato)rhodium", "spins": {"Rh(acac)": "singlet", "Rh(acac)⁺": "doublet", "Rh(acac)⁻": "doublet"}, "in_ωB97M-V_eV": {"adiabatic ionisation energy": 6.99, "adiabatic electron affinity": 0.54}}, {"species": "1,3-C4H6", "name": "1,3-butadiene", "spins": {"1,3-C4H6": "singlet", "1,3-C4H6⁺": "doublet"}, "in_ωB97M-V_eV": {"adiabatic ionisation energy": 8.76}, "notes": ["No form of 1,3-C4H6⁻ was found that holds its electron and lies less than 1 eV above 1,3-C4H6, in ωB97X-D3(BJ) and without zero-point energy."]}], "thresholds": [{"bond dissociation energy at 0 K": "Rh(acac)(C4H6) → Rh(acac) + 1,3-C4H6", "eV": {"ωB97M-V": 2.87, "PBE0-D3(BJ)": 3.11, "r²SCAN-D4": 3.39, "B2GP-PLYP-D3(BJ)": 3.54}, "agreement": "They agree on its sign, and span 0.67 eV (23% of ωB97M-V's).", "of_which_eV": {"zero-point": -0.12, "spin–orbit": -0.04}}, {"dissociative ionisation": "e⁻ + Rh(acac)(C4H6) → Rh(acac)⁺ + 1,3-C4H6 + 2 e⁻", "eV": {"ωB97M-V": 9.85, "PBE0-D3(BJ)": 9.94, "r²SCAN-D4": 10.11, "B2GP-PLYP-D3(BJ)": 10.42}, "agreement": "They agree on its sign, and span 0.57 eV (6% of ωB97M-V's).", "of_which_eV": {"zero-point": -0.1, "spin–orbit": -0.06}, "dissociation_energy_of_Rh(acac)(C4H6)⁺_into_these_in_ωB97M-V_eV": 2.68}, {"dissociative ionisation": "e⁻ + Rh(acac)(C4H6) → Rh(acac) + 1,3-C4H6⁺ + 2 e⁻", "eV": {"ωB97M-V": 11.62, "PBE0-D3(BJ)": 11.79, "r²SCAN-D4": 12.01, "B2GP-PLYP-D3(BJ)": 12.34}, "agreement": "They agree on its sign, and span 0.72 eV (6% of ωB97M-V's).", "of_which_eV": {"zero-point": -0.14, "spin–orbit": -0.04}, "dissociation_energy_of_Rh(acac)(C4H6)⁺_into_these_in_ωB97M-V_eV": 4.45}, {"dissociative attachment": "e⁻ + Rh(acac)(C4H6) → Rh(acac)⁻ + 1,3-C4H6", "eV": {"ωB97M-V": 2.33, "PBE0-D3(BJ)": 2.48, "r²SCAN-D4": 2.64, "B2GP-PLYP-D3(BJ)": 3.02}, "agreement": "They agree on its sign, and span 0.69 eV (30% of ωB97M-V's).", "of_which_eV": {"zero-point": -0.17, "spin–orbit": -0.03}, "dissociation_energy_of_Rh(acac)(C4H6)⁻_into_these_in_ωB97M-V_eV": 2.62}, {"ion pair": "e⁻ + Rh(acac)(C4H6) → Rh(acac)⁻ + 1,3-C4H6⁺ + e⁻", "eV": {"ωB97M-V": 11.09, "PBE0-D3(BJ)": 11.16, "r²SCAN-D4": 11.25, "B2GP-PLYP-D3(BJ)": 11.82}, "agreement": "They agree on its sign, and span 0.73 eV (7% of ωB97M-V's).", "of_which_eV": {"zero-point": -0.19, "spin–orbit": -0.03}}]}], "notes": ["In ωB97M-V the lowest dissociative ionisation here is e⁻ + Rh(acac)(C4H6) → Rh(acac)⁺ + 1,3-C4H6 + 2 e⁻, at 9.85 eV. It's the lowest in the other methods too.", "In ωB97M-V the lowest dissociative attachment here is e⁻ + Rh(acac)(C4H6) → Rh(C4H6) + acac⁻, at 1.52 eV. It's the lowest in the other methods too."]}, "structures": [{"species": "Rh(acac)(C4H6)", "spin": "singlet", "in_ωB97X-D3(BJ)": {"parts": [{"part": "Rh", "count": 1, "Hirshfeld_charge_e": 0.34}, {"part": "acac", "count": 1, "distances_Å": {"Rh–O": [2.044, 2.044]}, "Hirshfeld_charge_e": -0.27}, {"part": "C4H6", "count": 1, "distances_Å": {"Rh–C": [2.068, 2.068, 2.109, 2.11]}, "Hirshfeld_charge_e": -0.07}], "angles_degrees": {"C4H6–Rh–O": [135], "O–Rh–O": [90]}, "zero_point_energy_eV": 5.538, "atoms_Å": "Rh 0.000 0.000 0.000; C -1.271 -3.544 2.152; C -0.684 -2.703 1.041; O -0.670 -1.452 1.273; C -0.204 -3.337 -0.119; C 0.411 -2.690 -1.206; C 0.930 -3.518 -2.359; O 0.596 -1.437 -1.326; H -1.282 -4.615 1.911; H -2.297 -3.203 2.356; H -0.685 -3.382 3.070; H -0.286 -4.423 -0.165; H 0.463 -3.167 -3.292; H 0.735 -4.591 -2.232; H 2.015 -3.354 -2.456; C -0.152 1.498 1.477; C -0.950 1.802 0.352; C -0.317 1.810 -0.948; C 1.062 1.513 -1.017; H -0.666 1.234 2.406; H 0.851 1.918 1.605; H -2.042 1.813 0.407; H -0.948 1.826 -1.841; H 1.477 1.260 -1.997; H 1.779 1.930 -0.303"}}, {"species": "Rh(acac)(C4H6)⁺", "spin": "doublet", "⟨S²⟩_in_ωB97M-V": 0.75, "spins_relaxed": ["doublet", "quartet"], "starts_relaxed": {"by the learned potential": 30, "by DFT": 4}, "in_ωB97X-D3(BJ)": {"parts": [{"part": "Rh", "count": 1, "Hirshfeld_charge_e": 0.61, "Hirshfeld_spin": 0.96}, {"part": "acac", "count": 1, "distances_Å": {"Rh–O": [1.981, 1.981]}, "Hirshfeld_charge_e": -0.02, "Hirshfeld_spin": 0.04}, {"part": "C4H6", "count": 1, "distances_Å": {"Rh–C": [2.165, 2.166, 2.209, 2.209]}, "Hirshfeld_charge_e": 0.4, "Hirshfeld_spin": 0.0}], "angles_degrees": {"C4H6–Rh–O": [134], "O–Rh–O": [93]}, "zero_point_energy_eV": 5.544, "atoms_Å": "Rh 0.000 0.000 0.000; C -1.185 -3.460 2.199; C -0.616 -2.650 1.070; O -0.656 -1.377 1.265; C -0.097 -3.282 -0.067; C 0.472 -2.637 -1.172; C 1.010 -3.433 -2.326; O 0.594 -1.361 -1.311; H -1.168 -4.536 1.987; H -2.219 -3.137 2.390; H -0.604 -3.258 3.113; H -0.130 -4.370 -0.090; H 0.502 -3.117 -3.250; H 0.876 -4.512 -2.183; H 2.081 -3.208 -2.447; C -0.137 1.558 1.559; C -0.825 1.957 0.424; C -0.187 1.965 -0.890; C 1.133 1.576 -1.054; H -0.697 1.331 2.470; H 0.940 1.724 1.685; H -1.916 2.049 0.454; H -0.837 2.065 -1.765; H 1.505 1.361 -2.059; H 1.897 1.735 -0.283"}}, {"species": "Rh(acac)(C4H6)⁻", "spin": "doublet", "⟨S²⟩_in_ωB97M-V": 0.76, "spins_relaxed": ["doublet", "quartet"], "starts_relaxed": {"by the learned potential": 26, "by DFT": 3}, "in_ωB97X-D3(BJ)": {"parts": [{"part": "Rh", "count": 1, "Hirshfeld_charge_e": 0.24, "Hirshfeld_spin": 0.7}, {"part": "acac", "count": 1, "distances_Å": {"Rh–O": [2.134, 2.212]}, "Hirshfeld_charge_e": -0.57, "Hirshfeld_spin": 0.04}, {"part": "C4H6", "count": 1, "distances_Å": {"Rh–C": [2.083, 2.102, 2.11, 2.357]}, "Hirshfeld_charge_e": -0.67, "Hirshfeld_spin": 0.26}], "angles_degrees": {"C4H6–Rh–O": [124, 145], "O–Rh–O": [86]}, "zero_point_energy_eV": 5.397, "atoms_Å": "Rh 0.000 0.000 0.000; C 4.081 -0.149 1.912; C 2.829 0.412 1.241; O 1.935 -0.424 0.986; C 2.796 1.806 0.972; C 1.732 2.506 0.358; C 1.892 4.010 0.160; O 0.642 2.035 -0.054; H 3.790 -0.652 2.848; H 4.834 0.622 2.132; H 4.525 -0.912 1.253; H 3.672 2.390 1.264; H 1.815 4.237 -0.916; H 2.848 4.395 0.544; H 1.061 4.528 0.665; C -2.001 -0.041 -0.645; C -1.618 -1.310 -0.078; C -0.463 -1.960 -0.631; C 0.189 -1.505 -1.804; H -2.072 0.072 -1.737; H -2.777 0.526 -0.109; H -2.062 -1.700 0.846; H -0.027 -2.789 -0.059; H 1.141 -1.968 -2.084; H -0.355 -0.993 -2.602"}}], "notes_on_the_results": {"doubts": ["The methods disagree on the spin of Rh(C4H6)⁻: the triplet is lower in PBE0-D3(BJ) and r²SCAN-D4, by up to 0.14 eV. The relaxed Rh(C4H6)⁻ is taken as the singlet in every method.", "The methods disagree on the spin of Rh(acac): the triplet is lower in B2GP-PLYP-D3(BJ), by up to 0.03 eV. The relaxed Rh(acac) is taken as the singlet in every method.", "In ωB97M-V, Rh(acac) is a mixture of spins (⟨S²⟩ is 0.41, against 0.00 for a pure singlet), and no energy is corrected for that.", "The methods disagree on the spin of Rh(acac)⁻: the quartet is lower in B2GP-PLYP-D3(BJ), by up to 0.12 eV. The relaxed Rh(acac)⁻ is taken as the doublet in every method.", "In ωB97M-V, Rh(acac)⁻ is a mixture of spins (⟨S²⟩ is 1.20, against 0.75 for a pure doublet), and no energy is corrected for that."]}, "run_times": ["ωB97X-D3(BJ) relaxations of a neutral species, with its vibrations, and its single points in four functionals and with spin–orbit coupling, and its ions at that structure, its Hartree–Fock orbitals and its dipole in small fields, in PySCF (25 atoms): 1,672 s on 16 vCPUs (Intel Xeon).", "search over the ions' shapes, conformers and spins, with the learned potential OrbMol-v2, 5 runs (10 to 25 atoms): 42 to 214 s each on 4 vCPUs (AMD EPYC).", "ωB97X-D3(BJ) relaxations of a cation, with its vibrations, and its single points in four functionals and with spin–orbit coupling, in PySCF (25 atoms): 2,612 s on 16 vCPUs (Intel Xeon).", "ωB97X-D3(BJ) relaxations of an anion, with its vibrations, and its single points in four functionals and with spin–orbit coupling, in PySCF (25 atoms): 3,004 s on 16 vCPUs (AMD EPYC).", "ωB97X-D3(BJ) relaxations of a neutral species, with its vibrations, and its single points in four functionals and with spin–orbit coupling, and its ions at that structure, its Hartree–Fock orbitals and its dipole in small fields, in PySCF, 3 runs (11 to 15 atoms): 653 to 2,031 s each on 8 vCPUs (AMD EPYC).", "ωB97X-D3(BJ) relaxations of a cation, with its vibrations, and its single points in four functionals and with spin–orbit coupling, in PySCF, 3 runs (11 to 15 atoms): 407 to 1,425 s each on 8 vCPUs (AMD EPYC, Intel Xeon).", "ωB97X-D3(BJ) relaxations of an anion, with its vibrations, and its single points in four functionals and with spin–orbit coupling, in PySCF, 3 runs (11 to 15 atoms): 517 to 2,406 s each on 8 vCPUs (AMD EPYC, Intel Xeon).", "ωB97X-D3(BJ) relaxations of a neutral species, with its vibrations, and its single points in four functionals and with spin–orbit coupling, and its ions at that structure, its Hartree–Fock orbitals and its dipole in small fields, in PySCF (10 atoms): 207 s on 4 vCPUs (AMD EPYC).", "ωB97X-D3(BJ) relaxations of a cation, with its vibrations, and its single points in four functionals and with spin–orbit coupling, in PySCF (10 atoms): 285 s on 4 vCPUs (AMD EPYC).", "ωB97X-D3(BJ) relaxations of an anion, in PySCF (10 atoms): 63 s on 4 vCPUs (AMD EPYC)."]}